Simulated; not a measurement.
{"material": "amorphous Ge₃₅Sb₃₅Se₃₀", "family": "selector and phase-change alloys", "design": {"base": "Ge", "second": "Sb", "second_percent": 35, "third": "Se", "third_percent": 30, "fourth": null, "fourth_percent": 0}, "nominal_atomic_percent": {"Ge": 35.0, "Sb": 35.0, "Se": 30.0}, "method": "A learned potential (a NEP) cooled 6 melts of about 100 atoms (starting temperature 1200 K) at 0.7 K/ps, under 0.3 GPa, and another, PET-MAD, annealed them. r²SCAN+rVV10 then relaxed each glass's atoms and volume at 0 K. The melts were cooled under a load, which was chosen to bring six trial glasses near their measured densities. So fast a quench leaves more disorder than a real glass has, and the composition may really crystallise or unmix. VASP then calculated the cells in r²SCAN+rVV10 at one k-point, without spin. A cell counts as relaxed if no force is over 0.15 eV/Å. A learned potential proposes how the ions follow a strain or a field, and directions in which it slides are pinned. That can leave one cell's modulus a fifth too high. The moduli are Voigt's averages, an upper bound. Neighbours are counted within 0.4 Å of the sum of their covalent radii but not across four-membered rings, and their means are over the atoms. The mean bond length averages each kind of bond's median. The formation energy is from the elements' crystals and molecules, whose runs had their own cutoff and k-meshes, with no correction. The electrons' responses are plain r²SCAN's. The spectrum is of independent electrons on a finer mesh, with the empty bands raised by HSE06's shift. Tauc's line is fitted where α is 100,000 to 400,000 per cm. The index is at 1550 nm, from that spectrum alone. The index leaves out the defects' absorption, below the Tauc gap or under 0.25 eV in r²SCAN. A nearly gapless cell's index can be a fifth from the others'.", "check_against_measurements": {"summary": "Against measurements on chalcogenide films and glasses, this method's mean error, and its root-mean-square error in a change, were: density 3% low and 4% (32 cases, and 1 with no value); Young's modulus 14% low and 20% (32 cases); index 7% high and 11% (18 cases); dielectric constant κ 4% high and 24% (8 cases, and 2 with no value); Tauc gap 22% low and 29% (27 cases). Over amorphous materials of all sorts, they were 1% high and 2% for 50 bond lengths, and 1% high and 13% for 53 coordination numbers. Between like materials the Tauc gap did no better than predicting no change. There were too few cases to judge dielectric constant κ. No formation energy or thermal conductivity was compared.", "properties": {"density": {"bar": "met", "least_change_taken_as_resolved": "10%"}, "Young's modulus": {"bar": "missed, with an error in a change of 20%, against a bar of 13% and 44% for predicting no change", "least_change_taken_as_resolved": "22%"}, "refractive index": {"bar": "missed, with an error in a change of 11%, against a bar of 3.5% and 22% for predicting no change", "least_change_taken_as_resolved": "13%"}, "mean bond length": {"bar": "missed, with an error in a change of 2.7% among films, against a bar of 2% and 22% for predicting no change", "least_change_taken_as_resolved": "4%"}, "mean coordination number": {"bar": "missed, with an error in a change of 13% (15% among films), against a bar of 10% and 69% for predicting no change", "least_change_taken_as_resolved": "17%"}}, "failed": {"Tauc gap, between like materials": "an error in a change of 29%, against a bar of 9% and 24% for predicting no change"}}, "remarks": ["Tauc's line is fitted to the cells' mean r²SCAN spectrum of independent electrons, raised by that much, where α is 100,000 to 400,000 cm⁻¹."], "caution": "Some of these results are doubtful; see the notes after them.", "density_g_per_cm3": {"mean": 5.393, "standard_error": 0.016, "cells": 6}, "youngs_modulus_gpa": {"mean": 36.191, "standard_error": 1.535, "cells": 6}, "refractive_index": {"mean": 4.767, "standard_error": 0.121, "cells": 4}, "tauc_gap_ev": {"mean": 0.376, "standard_error": 0.086, "cells": 4}, "mean_coordination": {"mean": 3.167, "standard_error": 0.02, "cells": 6}, "mean_bond_length_angstrom": {"mean": 2.621, "standard_error": 0.005, "cells": 6}, "formation_energy_ev_per_atom": {"mean": -0.004, "standard_error": 0.003, "cells": 6}, "reuss_lower_bound_on_youngs_modulus_gpa": 33.46, "neighbours": {"Ge": {"Ge": {"number": 1.352, "median_distance_angstrom": 2.495}, "Sb": {"number": 1.148, "median_distance_angstrom": 2.704}, "Se": {"number": 1.39, "median_distance_angstrom": 2.428}}, "Sb": {"Ge": {"number": 1.148, "median_distance_angstrom": 2.704}, "Sb": {"number": 1.552, "median_distance_angstrom": 2.916}, "Se": {"number": 0.533, "median_distance_angstrom": 2.676}}, "Se": {"Ge": {"number": 1.622, "median_distance_angstrom": 2.428}, "Sb": {"number": 0.622, "median_distance_angstrom": 2.676}}}, "spectrum": {"note": "Near and below the gap it includes the defect states that so fast a quench leaves.", "photon_energy_ev": [0.4, 0.9, 1.4, 1.9, 2.4, 2.9, 3.4], "epsilon_2": [11.965, 10.371, 12.624, 15.733, 16.441, 16.708, 15.875]}, "notes_on_the_results": {"remarks": ["Cell 1 gave no response to a field. Its gap in r²SCAN is under 0.25 eV, which is too narrow for a finite field.", "Cell 2 gave no response to a field. Its gap in r²SCAN is under 0.25 eV, which is too narrow for a finite field.", "Cell 4 gave no response to a field. The electrons didn't reach self-consistency.", "Cell 3's response to a field is kept, but is doubtful. Its gap in r²SCAN is under 0.25 eV on the spectrum's finer mesh, and defect levels often inflate such a cell's ε∞, which here is 20.0.", "HSE06's highest filled and lowest empty levels at Γ, which may be a defect's, lie 0.40, 0.39, 0.52, 0.59 eV apart in the cells. It puts the six levels on each side of the gap 0.24 eV further apart, on average, than r²SCAN does.", "The cells' own indices are 4.490, 5.057, 4.668, 4.855, and those cells' mean density is 5.386 g/cm³.", "These cells' mean spectrum absorbs at the index's wavelength (α is about 80,000 cm⁻¹), so that figure is the real part."]}, "run_times": ["melt and quench on a learned NEP in LAMMPS, and an anneal on PET-MAD-S 1.6, 6 runs (97 to 103 atoms): 729 to 1,339 s each on 4 vCPUs (AMD EPYC, Intel Xeon).", "r²SCAN+rVV10 relaxation in VASP, 6 runs (97 to 103 atoms): 430 to 926 s each on 16 vCPUs (AMD EPYC, Intel Xeon).", "r²SCAN response to a field in VASP, with no result, 3 runs: 71 to 5,952 s each on 16 vCPUs (AMD EPYC, Intel Xeon).", "r²SCAN+rVV10 elastic constants in VASP, 6 runs (97 to 103 atoms): 696 to 1,145 s each on 16 vCPUs (AMD EPYC, Intel Xeon).", "HSE06 levels in VASP, 4 runs (97 to 103 atoms): 114 to 230 s each on 16 vCPUs (AMD EPYC, Intel Xeon).", "r²SCAN optical spectrum in VASP, 4 runs (97 to 103 atoms): 300 to 530 s each on 16 vCPUs (AMD EPYC, Intel Xeon).", "r²SCAN response to a field in VASP (97 atoms): 3,789 s on 16 vCPUs (AMD EPYC).", "r²SCAN+rVV10 force constants in VASP (97 atoms): 367 s on 16 vCPUs (Intel Xeon)."]}